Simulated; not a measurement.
{"formula": "C16H12CuN8", "space_group": "C2/c", "property": "orbital make-up of the electronic states", "method": {"name": "r²SCAN+rVV10, with Löwdin's projections of the states", "program": "our DFT code", "known_error": "In our tests on 61 crystals, our DFT code and VASP agreed within 0.05 eV on a centre and 1 point on a share nine times in ten, but another choice of orbitals often changes a share by 10 to 60% of itself, and typically moves a centre by 0.1 eV, or by 0.3 for an early metal's d and 0.7 for a metal's p."}, "notes": ["Our DFT code projects the states on free atoms' orbitals, made orthogonal by Löwdin's method, and our own script averages over energy, so counts and shares are approximate.", "A shell's centre is the mean energy of the middle 80% of its filled states, over all its element's atoms, and its marks are the means around their 10% and 90% points. Its count includes its share of the bonds, so a formally empty shell has one too.", "What a shell has below the lowest energy that is counted, as in the 2s bands of N, O and F, is left out, so its count can be short.", "Energies are from the valence-band top, and states are counted down to −12 eV. A shell may have gaps between its marks, so its centre is a mean and needn't be a level. Weight in a distant band can pull a mark far out, and the centre too.", "The shares of the highest filled and the lowest empty state are means over any states that are degenerate with them. Those within 0.3 eV can differ, since a flatter band nearby can outweigh that state.", "The rest of the states lies in shells that aren't named, such as most elements' outer s, or in no orbital, as between the atoms. Most metals' empty p shells aren't projected on, so their neighbours' counts and shares take in part of that weight.", "The remaining notes are on the crystal's structure and ground state.", "Without a U, the gap in r²SCAN+rVV10 of a compound with moments on an open d shell can be several times too narrow.", "r²SCAN+rVV10 can choose the wrong magnetic order, or give one to a crystal that really has none."], "caution": "The crystal's structure or ground state is in some doubt; see the notes after the results.", "values": {"filled_shells": {"Cu 3d": {"electrons_per_atom": 9.2, "centre_eV": -2.08, "lower_mark_eV": -4.7, "upper_mark_eV": -0.4}, "C 2p": {"electrons_per_atom": 2.7, "centre_eV": -4.9, "lower_mark_eV": -9.6, "upper_mark_eV": -1.5}, "N 2p": {"electrons_per_atom": 3.8, "centre_eV": -3.95, "lower_mark_eV": -9.2, "upper_mark_eV": -0.7}, "H 1s": {"electrons_per_atom": 0.7, "centre_eV": -5.68, "lower_mark_eV": -9.9, "upper_mark_eV": -2.8}}, "shares_within_0.3_eV_of_the_valence_band_top_percent": {"N 2p": 41, "Cu 3d": 41, "C 2p": 7, "H 1s": 1, "the rest": 10}, "shares_within_0.3_eV_of_the_conduction_band_bottom_percent": {"Cu 3d": 60, "N 2p": 21, "C 2p": 3, "H 1s": 2, "the rest": 14}, "shares_of_the_highest_filled_state_percent": {"Cu 3d": 46, "N 2p": 42, "C 2p": 5, "the rest": 6}, "shares_of_the_lowest_empty_state_percent": {"Cu 3d": 60, "N 2p": 21, "C 2p": 3, "H 1s": 2, "the rest": 14}, "other_spins_edge_below_the_valence_band_top_eV": 0.13, "other_spins_edge_above_the_conduction_band_bottom_eV": 1.69, "top_and_bottom_have_opposite_spins": false}, "structure": {"cell": {"a": 18.073, "b": 8.96, "c": 12.754, "beta": 129.33}, "sites": [["Cu", "4c", 0.25, 0.25, 0], ["C", "8f", 0.047, 0.1305, 0.261], ["C", "8f", 0.0549, 0.1935, 0.9355], ["C", "8f", 0.1054, 0.2694, 0.329], ["C", "8f", 0.1074, 0.1876, 0.6813], ["C", "8f", 0.107, 0.3428, 0.4269], ["C", "8f", 0.1583, 0.3329, 0.2953], ["C", "8f", 0.1553, 0.4761, 0.4805], ["C", "8f", 0.2047, 0.4676, 0.3527], ["N", "8f", 0.0191, 0.1963, 0.5716], ["N", "8f", 0.1283, 0.1902, 0.9575], ["N", "8f", 0.1894, 0.1814, 0.7726], ["N", "8f", 0.2013, 0.4599, 0.9415], ["H", "8f", 0.0331, 0.1163, 0.1647], ["H", "8f", 0.0684, 0.2992, 0.4592], ["H", "8f", 0.0896, 0.0338, 0.3232], ["H", "8f", 0.1631, 0.2799, 0.2234], ["H", "8f", 0.1573, 0.4637, 0.0559], ["H", "8f", 0.2445, 0.4788, 0.826]], "relaxed_in": "r²SCAN+rVV10", "starting_structure": "a measured one from the Crystallography Open Database"}, "ground_state": {"method": "r²SCAN+rVV10", "program": "our DFT code", "energy_above_hull_meV_per_atom": 270, "magnetic_order": "ferromagnetic", "kind_of_order_is_decided_in_this_method": false}, "notes_on_the_results": {"notes": ["The remaining notes are on the crystal's structure and ground state.", "The magnetic order is undecided, since the lowest states are too close to rank with confidence. The spins lie 7.0 Å or more apart and hardly couple, so they would be paramagnetic at all but the lowest temperatures."]}, "run_times": {"this_property": ["Our DFT code, r²SCAN+rVV10 single point with density of states (74 atoms, 4×4×4 k-mesh, 8×8×8 k-mesh for the density of states, spin-polarised): 5.0 min on 16 vCPUs (AMD EPYC)."]}}